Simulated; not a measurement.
{"formula": "GaTaOBr4", "space_group": "C2", "property": "band gap", "method": {"name": "HSE06, without phonons or spin–orbit coupling, but for the values that name the coupling", "program": "dft", "known_error": "We have no test on such crystals, and in our tests on other compounds of early transition metals HSE06 was usually wider than the measured gap, mostly an edge of absorption, by 0.4 to 1.0 eV."}, "notes": ["HSE06's band edges were sought on its k-mesh, at points where the ground state's bands lie at or near their edges, and where its own levels pointed to a narrower gap. So a place that symmetry doesn't fix is usually taken from those bands, and is only rough.", "The change that spin–orbit coupling makes to the gap is from HSE06 made self-consistent with it.", "Coordinates of k are in the reciprocal axes of the conventional cell."], "values": {"band_gap_eV": 1.92, "gap_type": "indirect", "valence_top_at": "zone-boundary point k = (0, 0, 0.5)", "conduction_bottom_at": "near k = (0, 0.52, 0)", "least_direct_gap_eV": 2.37, "least_direct_gap_at": "zone-boundary point k = (0, 0, 0.5)", "band_gap_with_spin_orbit_eV": 1.9, "least_direct_gap_with_spin_orbit_eV": 2.26}, "structure": {"cell": {"a": 13.193, "b": 3.861, "c": 7.404, "beta": 106.71}, "sites": [["Ga", "2a", 0, 0, 0], ["Ta", "2b", 0, 0.5488, 0.5], ["O", "2b", 0, 0.0696, 0.5], ["Br", "4c", 0.1399, 0.577, 0.3251], ["Br", "4c", 0.1428, 0.5784, 0.8157]], "relaxed_in": "r²SCAN+rVV10", "starting_structure": "a calculated one from the Alexandria database"}, "ground_state": {"method": "r²SCAN+rVV10", "program": "dft", "energy_above_hull_meV_per_atom": 58, "band_gap_eV": 1.43, "band_gap_with_spin_orbit_eV": 1.41, "magnetic_order": "none"}, "run_times": {"this_property": ["HSE06 single point with band energies, 2 runs (7 atoms): 7 s (30 k-points, bands at 1 k-point) and 27 s (96 k-points, bands at 4 k-points) on 16 vCPUs.", "HSE06+SOC single point with band energies (7 atoms, 30 k-points, bands at 1 k-point): 37 s on 16 vCPUs (Intel Xeon).", "Together these used 19 vCPU-minutes."]}}